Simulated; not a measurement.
{"formula": "BiIrCl6", "space_group": "C2", "property": "band gap", "method": {"name": "HSE06, without phonons or spin–orbit coupling, but for the values that name the coupling", "program": "dft", "known_error": "We have no test on such crystals, and in our tests on nine compounds of Pd, Pt or Ir without moments, none an oxide, fluoride or chloride, HSE06 missed the measured gap by 0.3 eV on average, either way."}, "notes": ["If this gap lies between the filled and the empty d levels of Ir, excitations within that shell can absorb light far below it.", "HSE06's band edges were sought on its k-mesh, at points where the ground state's bands lie at or near their edges, and where its own levels pointed to a narrower gap. So a place that symmetry doesn't fix is usually taken from those bands, and is only rough.", "The change that spin–orbit coupling makes to the gap is from HSE06 made self-consistent with it.", "Coordinates of k are in the reciprocal axes of the conventional cell."], "values": {"band_gap_eV": 2.94, "gap_type": "indirect", "valence_top_at": "zone-boundary point k = (0, 0, 0.5)", "conduction_bottom_at": "zone-boundary point k = (0, 1, 0.5)", "least_direct_gap_eV": 3.09, "least_direct_gap_at": "near k = (0, 0.67, 0.5)", "band_gap_with_spin_orbit_eV": 2.38, "least_direct_gap_with_spin_orbit_eV": 2.44}, "structure": {"cell": {"a": 6.519, "b": 11.321, "c": 6.152, "beta": 110.72}, "sites": [["Bi", "2a", 0, 0, 0], ["Ir", "2a", 0, 0.3318, 0], ["Cl", "4c", 0.2179, 0.3291, 0.7655], ["Cl", "4c", 0.2236, 0.4785, 0.2448], ["Cl", "4c", 0.2278, 0.1879, 0.2484]], "relaxed_in": "r²SCAN+rVV10", "starting_structure": "a calculated one from the Open Quantum Materials Database"}, "ground_state": {"method": "r²SCAN+rVV10", "program": "dft", "energy_above_hull_meV_per_atom": 40, "band_gap_eV": 1.94, "band_gap_with_spin_orbit_eV": 1.57, "magnetic_order": "none"}, "run_times": {"this_property": ["HSE06 single point with band energies, 2 runs (8 atoms, bands at 5 k-points): 17 s (40 k-points) and 17 s (3×3×3 k-mesh) on 16 vCPUs (Intel Xeon).", "HSE06+SOC single point with band energies (8 atoms, 3×3×3 k-mesh, bands at 5 k-points): 2.6 min on 16 vCPUs (Intel Xeon).", "Together these used 51 vCPU-minutes."]}}